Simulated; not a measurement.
{"material": "Ti₂Pd₃ on 4H-SiC(0001)", "family": "contacts to silicon carbide", "design": {"semiconductor": "4H-SiC", "face": "(0001)", "contact": "Ti2Pd3"}, "name": "Ti₂Pd₃ on 4H-SiC(0001)", "semiconductor": "4H-SiC", "semiconductor_face": "(0001)", "contact": "Ti2Pd3", "contact_structure": "relaxed from COD 1522188", "contact_space_group": "Cmcm", "spin": "none, so any magnetic order is left out", "terminating_element": null, "segregated_element": null, "method": "Periodic cells of alternating semiconductor and contact, each with two interfaces and its own orientation of the contact, which takes the strain. The learned potential PET-MAD chose each cell's endings and arrangement. Our DFT code then relaxed all but the semiconductor's middle in r²SCAN (PAW, 480 eV). A barrier joins r²SCAN's Fermi level to the bulk's HSE06 band edges through the electrostatic potential in that middle, with spin–orbit coupling in the valence edge. It is the named face's, and the interface energy is the mean of that face's and the opposite one's. The interface energy is against the bulk semiconductor and the strained contact, whose strain energy is the learned potential's, at the chemical potentials given, which are in the middle of any range that is left free, and against the pure element for any added atoms. That with no reservoir has each cell at the potentials that favour it least, of those that the two crystals allow. A relaxation has settled once its forces are under 0.12 eV/Å and the next step promises under 0.03 eV, or once they are under 0.35 eV/Å and two steps have gained under 0.03 eV.", "check_against_measurements": {"summary": "This method failed its comparison with measurements on such contacts. Against 8 published barriers of cleanly laid or reacted contacts on bare 6H-SiC, it was 0.39 eV off (root mean square), and 0.18 eV too high on average. Seven more, on oxygen-covered 3C-SiC, were 0.71 eV too low. Over all 15, the difference between two contacts was 0.51 eV off, which is worse than the 0.41 eV of predicting none, and had the right sign in only 12 of 23 pairs that differ by 0.2 eV or more. Most compounds, and interface energies, are unchecked. The calculated gaps are 0.11 to 0.14 eV under the measured ones in Hara's thesis (Kyoto University). So these values are this method's, and aren't known to be a real contact's.", "properties": {}}, "notes": ["with one cell, the barrier is that of the arrangement found, and another search could give a different one", "on this polar face the barrier is rough, as the potential's slope in the semiconductor's middle is followed in a straight line to the face", "every interface is clean and at 0 K; the search lets the outer 3 to 4 Å of each crystal mix, which for a reactive metal can take up most or all of the contact, as that may be only 11 Å thick", "the search is short and can miss the lowest arrangement, and the barriers have no image lowering or band bending", "the k-mesh is shifted to leave out the zone's centre, so states at a band's very edge aren't sampled; a negative barrier means that the Fermi level lies in the band, and its size is rough", "VASP supplied the band edges' small steps from the k-mesh to the true extrema, and the spin–orbit shift", "the search could add or remove outer atoms, so the element that meets the contact needn't be the one that usually ends this face"], "electron_barrier_eV": 1.51, "hole_barrier_eV": 1.63, "hse06_band_gap_eV": 3.14, "interface_energy_J_per_m2": 1.57, "interface_energy_with_no_reservoir_J_per_m2": 2.31, "values_are": "means over the cells", "cells_without_a_result": 0, "barrier_standard_error_eV": 0.27, "barrier_standard_error_is": "from the 0.27 eV by which such a contact's cells usually scatter", "chemical_potentials_against_the_elements_eV": {"Si": -0.36, "C": -0.36, "Ti": -0.79, "Pd": -0.52}, "cells": [{"contact_face": "(110)", "contact_strains_percent": [6.3, 0.4], "area_angstrom2": 73.7, "formula": "C72Pd37Si81Ti20", "electron_barrier_eV": 1.51, "hole_barrier_eV": 1.63, "interface_energy_J_per_m2": 1.57, "rough_electron_barrier_at_the_opposite_face_eV": 1.41, "k_mesh": [4, 4, 1], "largest_force_eV_per_angstrom": 0.093, "relaxation_settled": true, "thickest_mixed_layer_angstrom": 0.4, "contact_atoms": 57, "contact_atoms_over_3.6_angstrom_from_the_semiconductors": 33, "structure_from_the_learned_potential": {"lattice_angstrom": [[9.227, 0.0, 0.0], [-4.614, 7.991, 0.0], [1.906, -1.005, 34.447]], "species": ["Pd", "Pd", "Ti", "Ti", "Pd", "Pd", "Pd", "Ti", "Ti", "Pd", "Pd", "Pd", "Pd", "Pd", "Si", "Si", "Si", "Si", "Si", "Si", "Si", "Si", "C", "C", "C", "C", "C", "C", "C", "C", "C", "Si", "Si", "Si", "Si", "Si", "Si", "Si", "Si", "Si", "C", "C", "C", "C", "C", "C", "C", "C", "C", "Si", "Si", "Si", "Si", "Si", "Si", "Si", "Si", "Si", "C", "C", "C", "C", "C", "C", "C", "C", "C", "Si", "Si", "Si", "Si", "Si", "Si", "Si", "Si", "Si", "C", "C", "C", "C", "C", "C", "C", "C", "C", "Si", "Si", "Si", "Si", "Si", "Si", "Si", "Si", "Si", "C", "C", "C", "C", "C", "C", "C", "C", "C", "Si", "Si", "Si", "Si", "Si", "Si", "Si", "Si", "Si", "C", "C", "C", "C", "C", "C", "C", "C", "C", "Si", "Si", "Si", "Si", "Si", "Si", "Si", "Si", "Si", "C", "C", "C", "C", "C", "C", "C", "C", "C", "Si", "Si", "Si", "Si", "Si", "Si", "Si", "Si", "Si", "C", "C", "C", "C", "C", "C", "C", "C", "C", "Si", "Si", "Si", "Si", "Si", "Si", "Si", "Si", "Si", "Pd", "Pd", "Pd", "Si", "Pd", "Pd", "Ti", "Ti", "Pd", "Pd", "Pd", "Pd", "Ti", "Ti", "Pd", "Pd", "Ti", "Ti", "Pd", "Pd", "Pd", "Pd", "Ti", "Ti", "Pd", "Pd", "Ti", "Ti", "Pd", "Pd", "Pd", "Pd", "Ti", "Ti", "Pd", "Pd", "Ti", "Ti", "Pd", "Pd", "Pd", "Pd", "Ti", "Ti"], "cartesian_positions_angstrom": [[-0.905, 6.098, -13.405], [1.038, 2.434, -13.232], [3.393, 0.944, -13.033], [1.415, 5.094, -12.508], [1.338, 7.716, -12.463], [5.928, 2.883, -11.644], [3.911, 6.296, -11.556], [-2.717, 5.651, -11.575], [8.033, 1.07, -11.655], [3.22, 3.512, -11.378], [1.319, 0.387, -11.268], [-0.571, 3.747, -11.251], [4.139, 0.728, -10.701], [0.255, 6.303, -10.058], [4.831, 4.555, -9.929], [2.588, 7.2, -9.824], [1.434, 4.214, -9.782], [6.272, 1.482, -9.784], [2.573, 1.991, -9.674], [0.158, 1.951, -9.689], [-2.237, 7.164, -9.605], [-1.732, 4.739, -9.561], [4.63, 4.455, -7.99], [3.054, 7.096, -7.944], [6.146, 1.766, -7.909], [-2.984, 7.141, -7.852], [1.54, 4.415, -7.86], [3.042, 1.815, -7.846], [-0.006, 7.06, -7.837], [-0.022, 1.77, -7.819], [-1.558, 4.435, -7.766], [4.638, 6.243, -7.359], [4.594, 0.858, -7.312], [1.526, 6.203, -7.266], [7.674, 0.866, -7.253], [6.121, 3.533, -7.256], [3.092, 3.583, -7.256], [0.003, 3.542, -7.202], [1.534, 0.906, -7.194], [-1.502, 6.221, -7.14], [1.546, 6.208, -5.356], [4.607, 0.884, -5.384], [3.089, 3.566, -5.36], [4.622, 6.223, -5.416], [7.681, 0.882, -5.359], [6.138, 3.543, -5.362], [-1.537, 6.211, -5.287], [1.536, 0.893, -5.323], [0.0, 3.552, -5.328], [3.08, 7.095, -4.738], [6.139, 1.767, -4.732], [4.616, 4.452, -4.733], [-3.082, 7.104, -4.718], [-0.008, 1.772, -4.714], [-1.545, 4.43, -4.711], [0.012, 7.106, -4.721], [3.084, 1.782, -4.728], [1.544, 4.443, -4.72], [3.076, 7.103, -2.836], [6.152, 1.776, -2.836], [4.614, 4.44, -2.836], [-3.076, 7.103, -2.836], [0.0, 1.776, -2.836], [-1.538, 4.44, -2.836], [0.0, 7.103, -2.836], [3.076, 1.776, -2.836], [1.538, 4.44, -2.836], [0.0, 0.0, -2.205], [7.69, 2.664, -2.205], [6.152, 5.327, -2.205], [-1.538, 7.991, -2.205], [1.538, 2.664, -2.205], [0.0, 5.327, -2.205], [1.538, 7.991, -2.205], [4.614, 2.664, -2.205], [3.076, 5.327, -2.205], [0.0, 0.0, -0.312], [7.69, 2.664, -0.312], [6.152, 5.327, -0.312], [-1.538, 7.991, -0.312], [1.538, 2.664, -0.312], [0.0, 5.327, -0.312], [1.538, 7.991, -0.312], [4.614, 2.664, -0.312], [3.076, 5.327, -0.312], [3.076, 7.103, 0.312], [6.152, 1.776, 0.312], [4.614, 4.44, 0.312], [-3.076, 7.103, 0.312], [0.0, 1.776, 0.312], [-1.538, 4.44, 0.312], [0.0, 7.103, 0.312], [3.076, 1.776, 0.312], [1.538, 4.44, 0.312], [3.076, 7.103, 2.199], [6.152, 1.776, 2.199], [4.614, 4.44, 2.199], [-3.076, 7.103, 2.199], [0.0, 1.776, 2.199], [-1.538, 4.44, 2.199], [0.0, 7.103, 2.199], [3.076, 1.776, 2.199], [1.538, 4.44, 2.199], [1.538, 6.215, 2.83], [4.614, 0.888, 2.83], [3.076, 3.552, 2.83], [4.614, 6.215, 2.83], [7.69, 0.888, 2.83], [6.152, 3.552, 2.83], [-1.538, 6.215, 2.83], [1.538, 0.888, 2.83], [0.0, 3.552, 2.83], [1.537, 6.215, 4.718], [4.616, 0.889, 4.73], [3.08, 3.556, 4.732], [4.618, 6.215, 4.719], [7.69, 0.893, 4.718], [6.158, 3.556, 4.73], [-1.539, 6.209, 4.734], [1.534, 0.886, 4.734], [-0.007, 3.555, 4.734], [3.078, 7.106, 5.324], [6.159, 1.783, 5.348], [4.626, 4.445, 5.35], [-3.076, 7.094, 5.355], [-0.008, 1.78, 5.353], [-1.542, 4.439, 5.384], [-0.0, 7.099, 5.344], [3.075, 1.777, 5.349], [1.533, 4.442, 5.345], [3.081, 7.108, 7.194], [1.53, 4.446, 7.233], [3.073, 1.777, 7.241], [0.001, 7.094, 7.233], [6.164, 1.787, 7.238], [4.635, 4.45, 7.243], [-0.016, 1.784, 7.246], [-3.077, 7.088, 7.252], [-1.545, 4.438, 7.314], [3.084, 5.336, 7.814], [1.547, 7.995, 7.815], [4.625, 2.673, 7.848], [1.52, 2.669, 7.857], [4.612, 7.993, 7.844], [-1.541, 7.979, 7.852], [0.003, 5.329, 7.902], [7.688, 2.657, 7.943], [-3.078, 5.334, 7.957], [3.098, 5.343, 9.671], [1.558, 7.996, 9.685], [4.625, 2.677, 9.727], [4.612, 7.992, 9.71], [1.506, 2.664, 9.75], [-1.548, 7.976, 9.742], [-0.011, 5.321, 9.822], [7.679, 2.644, 9.917], [-3.082, 5.338, 9.975], [3.072, 1.784, 10.266], [1.625, 4.429, 10.358], [0.023, 7.169, 10.346], [3.087, 7.1, 10.344], [4.542, 4.415, 10.463], [6.091, 1.742, 10.446], [0.034, 1.714, 10.493], [-3.103, 7.194, 10.488], [-1.516, 4.422, 10.61], [0.671, 5.664, 12.135], [3.105, 4.29, 12.494], [5.301, 0.469, 12.428], [3.036, 1.754, 12.529], [1.036, 0.299, 12.712], [3.078, 7.057, 12.723], [5.701, 5.626, 12.878], [7.875, 1.689, 12.943], [5.478, 3.052, 12.973], [-1.31, 4.258, 13.138], [-1.132, 7.068, 13.861], [1.337, 2.864, 14.012], [1.422, 5.503, 14.427], [4.051, 1.576, 14.754], [6.256, 0.071, 15.026], [3.845, 4.303, 15.212], [4.161, 7.118, 15.169], [6.475, 3.202, 15.356], [-0.633, 1.66, 15.458], [-2.907, 5.742, 15.465], [-0.359, 4.45, 16.001], [1.964, 0.572, 15.958], [-0.508, 7.041, 16.385], [1.858, 3.139, 16.539], [2.076, 5.917, 16.984], [4.343, 2.188, 17.293], [6.878, 0.842, 17.4], [4.68, 4.827, 17.56], [4.479, 7.441, 17.627], [6.852, 3.404, 17.968], [-2.217, 6.22, 18.188], [0.145, 2.191, 18.195], [-0.023, 4.832, 18.68], [2.444, 0.831, 18.639], [0.368, 7.606, 18.795], [2.614, 3.598, 19.196], [2.79, 6.426, 19.497], [5.097, 2.489, 19.826], [7.258, 1.043, 20.064], [4.956, 5.102, 20.18], [-1.831, 3.829, 20.677], [-4.023, 7.894, 20.223], [-1.894, 6.479, 20.717], [0.443, 2.472, 20.714]]}, "structure_relaxed_in_r2scan": {"lattice_angstrom": [[9.227, 0.0, 0.0], [-4.614, 7.991, 0.0], [1.97, -0.991, 34.358]], "species": ["Pd", "Pd", "Ti", "Ti", "Pd", "Pd", "Pd", "Ti", "Ti", "Pd", "Pd", "Pd", "Pd", "Pd", "Si", "Si", "Si", "Si", "Si", "Si", "Si", "Si", "C", "C", "C", "C", "C", "C", "C", "C", "C", "Si", "Si", "Si", "Si", "Si", "Si", "Si", "Si", "Si", "C", "C", "C", "C", "C", "C", "C", "C", "C", "Si", "Si", "Si", "Si", "Si", "Si", "Si", "Si", "Si", "C", "C", "C", "C", "C", "C", "C", "C", "C", "Si", "Si", "Si", "Si", "Si", "Si", "Si", "Si", "Si", "C", "C", "C", "C", "C", "C", "C", "C", "C", "Si", "Si", "Si", "Si", "Si", "Si", "Si", "Si", "Si", "C", "C", "C", "C", "C", "C", "C", "C", "C", "Si", "Si", "Si", "Si", "Si", "Si", "Si", "Si", "Si", "C", "C", "C", "C", "C", "C", "C", "C", "C", "Si", "Si", "Si", "Si", "Si", "Si", "Si", "Si", "Si", "C", "C", "C", "C", "C", "C", "C", "C", "C", "Si", "Si", "Si", "Si", "Si", "Si", "Si", "Si", "Si", "C", "C", "C", "C", "C", "C", "C", "C", "C", "Si", "Si", "Si", "Si", "Si", "Si", "Si", "Si", "Si", "Pd", "Pd", "Pd", "Si", "Pd", "Pd", "Ti", "Ti", "Pd", "Pd", "Pd", "Pd", "Ti", "Ti", "Pd", "Pd", "Ti", "Ti", "Pd", "Pd", "Pd", "Pd", "Ti", "Ti", "Pd", "Pd", "Ti", "Ti", "Pd", "Pd", "Pd", "Pd", "Ti", "Ti", "Pd", "Pd", "Ti", "Ti", "Pd", "Pd", "Pd", "Pd", "Ti", "Ti"], "cartesian_positions_angstrom": [[-1.046, 6.266, -13.526], [1.079, 2.474, -13.22], [3.468, 1.07, -12.932], [1.31, 5.141, -12.474], [1.31, 7.732, -12.448], [5.882, 2.845, -11.651], [3.957, 6.283, -11.544], [-2.694, 5.615, -11.573], [8.04, 1.036, -11.633], [3.219, 3.568, -11.392], [1.36, 0.445, -11.299], [-0.571, 3.658, -11.203], [4.138, 0.68, -10.593], [0.292, 6.258, -10.088], [4.83, 4.529, -9.918], [2.609, 7.172, -9.833], [1.416, 4.187, -9.768], [6.296, 1.496, -9.79], [2.58, 2.032, -9.672], [0.181, 1.925, -9.671], [-2.33, 7.152, -9.625], [-1.683, 4.756, -9.558], [4.634, 4.446, -7.989], [3.05, 7.093, -7.946], [6.155, 1.761, -7.919], [-2.995, 7.144, -7.86], [1.538, 4.413, -7.858], [3.048, 1.82, -7.845], [-0.013, 7.063, -7.834], [-0.014, 1.769, -7.809], [-1.554, 4.441, -7.769], [4.632, 6.236, -7.356], [4.597, 0.86, -7.312], [1.522, 6.203, -7.269], [7.68, 0.865, -7.253], [6.13, 3.534, -7.258], [3.09, 3.58, -7.248], [0.005, 3.542, -7.198], [1.541, 0.911, -7.192], [-1.506, 6.228, -7.147], [1.545, 6.209, -5.356], [4.609, 0.887, -5.381], [3.089, 3.565, -5.353], [4.622, 6.221, -5.411], [7.683, 0.88, -5.356], [6.14, 3.541, -5.361], [-1.539, 6.212, -5.292], [1.54, 0.892, -5.32], [0.001, 3.553, -5.322], [3.079, 7.095, -4.739], [6.14, 1.766, -4.732], [4.617, 4.45, -4.734], [-3.082, 7.104, -4.719], [-0.006, 1.773, -4.716], [-1.545, 4.432, -4.713], [0.01, 7.107, -4.725], [3.087, 1.781, -4.727], [1.545, 4.446, -4.72], [3.076, 7.103, -2.836], [6.152, 1.776, -2.836], [4.614, 4.44, -2.836], [-3.076, 7.103, -2.836], [0.0, 1.776, -2.836], [-1.538, 4.44, -2.836], [0.0, 7.103, -2.836], [3.076, 1.776, -2.836], [1.538, 4.44, -2.836], [0.0, 0.0, -2.205], [7.69, 2.664, -2.205], [6.152, 5.327, -2.205], [-1.538, 7.991, -2.205], [1.538, 2.664, -2.205], [0.0, 5.327, -2.205], [1.538, 7.991, -2.205], [4.614, 2.664, -2.205], [3.076, 5.327, -2.205], [0.0, 0.0, -0.312], [7.69, 2.664, -0.312], [6.152, 5.327, -0.312], [-1.538, 7.991, -0.312], [1.538, 2.664, -0.312], [0.0, 5.327, -0.312], [1.538, 7.991, -0.312], [4.614, 2.664, -0.312], [3.076, 5.327, -0.312], [3.076, 7.103, 0.312], [6.152, 1.776, 0.312], [4.614, 4.44, 0.312], [-3.076, 7.103, 0.312], [0.0, 1.776, 0.312], [-1.538, 4.44, 0.312], [0.0, 7.103, 0.312], [3.076, 1.776, 0.312], [1.538, 4.44, 0.312], [3.076, 7.103, 2.199], [6.152, 1.776, 2.199], [4.614, 4.44, 2.199], [-3.076, 7.103, 2.199], [0.0, 1.776, 2.199], [-1.538, 4.44, 2.199], [0.0, 7.103, 2.199], [3.076, 1.776, 2.199], [1.538, 4.44, 2.199], [1.538, 6.215, 2.83], [4.614, 0.888, 2.83], [3.076, 3.552, 2.83], [4.614, 6.215, 2.83], [7.69, 0.888, 2.83], [6.152, 3.552, 2.83], [-1.538, 6.215, 2.83], [1.538, 0.888, 2.83], [0.0, 3.552, 2.83], [1.537, 6.213, 4.717], [4.616, 0.887, 4.729], [3.079, 3.552, 4.73], [4.617, 6.213, 4.718], [7.69, 0.889, 4.715], [6.158, 3.552, 4.726], [-1.539, 6.207, 4.733], [1.535, 0.884, 4.733], [-0.006, 3.552, 4.732], [3.077, 7.104, 5.326], [6.159, 1.779, 5.348], [4.626, 4.442, 5.35], [-3.076, 7.093, 5.358], [-0.008, 1.776, 5.354], [-1.542, 4.435, 5.381], [-0.001, 7.097, 5.347], [3.074, 1.774, 5.352], [1.534, 4.439, 5.346], [3.079, 7.104, 7.194], [1.53, 4.438, 7.231], [3.071, 1.773, 7.242], [-0.003, 7.092, 7.235], [6.162, 1.782, 7.236], [4.633, 4.443, 7.239], [-0.015, 1.776, 7.245], [-3.077, 7.087, 7.253], [-1.545, 4.431, 7.311], [3.083, 5.33, 7.816], [1.544, 7.991, 7.82], [4.622, 2.667, 7.855], [1.519, 2.662, 7.864], [4.609, 7.986, 7.853], [-1.543, 7.979, 7.864], [0.003, 5.323, 7.897], [7.688, 2.647, 7.942], [-3.082, 5.331, 7.954], [3.094, 5.336, 9.668], [1.556, 7.986, 9.69], [4.619, 2.666, 9.732], [4.606, 7.98, 9.721], [1.51, 2.657, 9.751], [-1.546, 7.977, 9.761], [-0.016, 5.311, 9.813], [7.681, 2.632, 9.917], [-3.083, 5.332, 9.949], [3.072, 1.781, 10.292], [1.618, 4.426, 10.361], [0.021, 7.15, 10.344], [3.081, 7.085, 10.366], [4.546, 4.412, 10.461], [6.089, 1.732, 10.45], [0.043, 1.705, 10.497], [-3.102, 7.178, 10.498], [-1.532, 4.414, 10.597], [0.624, 5.643, 12.143], [3.057, 4.339, 12.483], [5.285, 0.434, 12.432], [2.962, 1.861, 12.562], [1.013, 0.34, 12.705], [3.054, 7.079, 12.775], [5.629, 5.643, 12.884], [7.831, 1.671, 12.964], [5.401, 3.04, 12.905], [-1.39, 4.261, 13.1], [-1.159, 7.026, 13.858], [1.176, 2.943, 13.898], [1.43, 5.583, 14.393], [4.06, 1.482, 14.705], [6.253, 0.123, 15.048], [3.907, 4.306, 15.132], [4.209, 7.153, 15.131], [6.428, 3.193, 15.275], [-0.677, 1.683, 15.486], [-2.907, 5.723, 15.48], [-0.394, 4.472, 15.925], [1.949, 0.562, 15.943], [-0.52, 7.058, 16.384], [1.876, 3.146, 16.396], [2.081, 5.845, 16.953], [4.329, 2.333, 17.221], [6.767, 0.817, 17.396], [4.691, 4.868, 17.5], [4.43, 7.467, 17.62], [6.884, 3.397, 17.856], [-2.206, 6.231, 18.184], [0.232, 2.191, 18.14], [0.002, 4.77, 18.532], [2.551, 0.911, 18.567], [0.424, 7.386, 18.867], [2.644, 3.686, 19.15], [2.863, 6.463, 19.447], [5.132, 2.543, 19.746], [7.314, 1.08, 19.978], [5.014, 5.115, 20.141], [-1.776, 3.846, 20.568], [-3.909, 7.949, 20.178], [-1.765, 6.505, 20.67], [0.526, 2.526, 20.658]]}}], "notes_on_the_results": {"notes": ["the search could add or remove atoms at the chemical potentials given, as if from a reservoir, and the interface energy includes what that gained; had the two crystals been their only source, with pure elements left over, the same cells would give 2.31 J/m², or less if those elements reacted in turn"]}, "run_times": ["structure search with the learned potential PET-MAD (210 atoms): 1,223 s on 16 vCPUs (AMD EPYC).", "r²SCAN relaxation in our DFT code (210 atoms): 327 s on 16 vCPUs (AMD EPYC).", "r²SCAN single point in our DFT code (210 atoms): 1,098 s on 16 vCPUs (AMD EPYC)."]}